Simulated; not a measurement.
{"formula": "Ag2O(SO4)", "space_group": "C2/m", "property": "lattice thermal conductivity", "of": {"temperature_K": 600}, "method": {"name": "the phonons' Boltzmann equation by relaxation times, with three-phonon and isotope scattering but none by electrons, and wave-like tunnelling between branches, on forces from r²SCAN", "program": "The DFT code and phono3py 4.13, with our own scripts for the force constants", "known_error": "In our tests near 300 K, some in PBEsol, crystals that were too anharmonic for this method or had imaginary modes came out at 0.3 to 4 times the measured value."}, "notes": ["The crystal is taken as perfectly ordered, and any mixing of its elements on one kind of site, as in a solid solution, would usually lower the conductivity, and greatly if their masses differ widely.", "In r²SCAN the crystal has no gap, or one of under 0.1 eV. Heat that electrons carry, which is most of a good metal's, is left out, and so is their scattering of phonons. In our test, InAs, InSb and black phosphorus, whose calculated gaps are under 0.1 eV, came within 13% of their measured conductivities. Cu, TiC and θ-TaN came within 15% of the lattice's part in published calculations that have that scattering, but W was 4 times as high. Al was about 2 to 3.5 times as high as published even without it. TiN, HfN, TaC and NbC, which were checked for their high values, were 4 to 9 times as high as published lattice parts.", "An element's sites are numbered in the order in which the structure lists them.", "The supercells' electrons are smeared by 0.2 eV, which weakens any anomaly that comes from the Fermi surface.", "Wavevectors q are in the reciprocal axes of the conventional cell."], "caution": "Some of these results are doubtful; see the notes after them.", "structure": {"cell": {"a": 10.129, "b": 6.877, "c": 7.872, "beta": 121.15}, "sites": [["Ag", "4e", 0.25, 0.25, 0], ["Ag", "4i", 0.0937, 0, 0.2502], ["S", "4i", 0.4276, 0, 0.702], ["O", "4i", 0.1428, 0, 0.9879], ["O", "4i", 0.3382, 0, 0.7987], ["O", "4i", 0.3315, 0, 0.4847], ["O", "8j", 0.0285, 0.3211, 0.7579]], "relaxed_in": "r²SCAN", "starting_structure": "a calculated one from the Open Quantum Materials Database"}, "values": {"conductivity_W_per_m_K": null}, "ground_state": {"method": "r²SCAN", "program": "dft", "energy_above_hull_meV_per_atom": 89, "magnetic_order": "none"}, "notes_on_the_results": {"notes": ["The conductivity isn't settled, since the fitted force constants give imaginary phonons, among them one of 6i cm⁻¹ at q = (1/3, 0, −1/3) (in the Brillouin zone of C2/m), moving the atoms mostly along b, with 67% of its kinetic energy on Ag (36% on Ag2 and 31% on Ag1) and 25% on O (10% on O4), which may be the fit's error or a real instability.", "With the imaginary modes simply left out, phono3py gives 0.85 W/(m K) at 600 K, as a mean over directions, with principal values from 0.42 to 1.3. That is by relaxation times and tunnelling, and without four-phonon scattering. It may be far off, and counts as no value. In our test in DFT, five real crystals with modes of up to 110i cm⁻¹ came out at 0.3 to 1.9 times their measured conductivities.", "A separate calculation of its harmonic spectrum, by frozen waves, found no imaginary mode at its own wavevectors.", "The remaining notes are on the crystal's structure and ground state.", "In r²SCAN, a gap as narrow as this crystal's is often half the real one, or less."]}, "run_times": {"this_property": ["Drawing of randomly displaced supercells: 2 s on 4 vCPUs (Intel Xeon).", "r²SCAN single point, 90 runs: from 15 s (48 atoms, 32 k-points) to 3.1 min (80 atoms, 60 k-points) on 16 vCPUs, summing to 75 min.", "phono3py, harmonic phonons, after a fit of force constants to given forces (16 atoms, 490 q-points): 86 s on 16 vCPUs (AMD EPYC).", "phono3py, phonon Boltzmann transport by relaxation times with three-phonon scattering, after a fit of force constants to given forces (16 atoms, 490 q-points): 4.1 min on 16 vCPUs (AMD EPYC).", "Together these used 22 vCPU-hours."]}}